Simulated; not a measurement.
{"fragment": "cyclo[CCCH2CH2CHCHCH2CH]", "formula": "C8H9", "face": "Rh(211)", "about": "Part of a network of reactions for the thermal atomic layer deposition of Rh on itself. The slab was cut from the crystal at rev-vdW-DF2's lattice (a = 3.811 Å), and is 8.4 Å thick, with its lowest 50% of atoms held. It has (111) terraces three atoms wide, between (100) steps. In rev-vdW-DF2's tests of this slab with Cl, CO and an adatom, a finer k-mesh than the energies' moved an energy of adsorption by up to 0.02 eV (1.3%), a wider cell (where the site was the same) by 0.006 eV (0.4%), and more held layers by 0.03 eV (1.7%), where the percentages are of those energies' mean size. The clean slab has no moment in rev-vdW-DF2, but r²SCAN+rVV10 has a magnetic state that is 2 meV an atom lower, which isn't used.", "method": "Plane-wave PAW DFT. rev-vdW-DF2 made the structures and vibrations, from starts that learned potentials proposed, and r²SCAN+rVV10, optB88-vdW and RPBE are single points on those structures. optB88-vdW is close kin to rev-vdW-DF2, so their agreement shows little, and RPBE has no dispersion, so it binds large fragments too weakly. A star marks what is adsorbed. Each fragment is alone in its cell on a clean face, where a film that grows is crowded and rough. Energies are electronic, with no zero-point energy unless they say so. The slab is Rh72, with its lowest 36 atoms held, in a cell of 1.07 nm² by 25 Å, with a dipole correction. Its k-mesh is 2×2 shifted for structures and 3×3 for energies, which are extrapolated from a Gaussian smearing of 0.2 eV. Each energy had a search for lower electronic states. rev-vdW-DF2's also tested for a magnet, and the other methods have spin only where it found one. Free molecules and solids were relaxed in rev-vdW-DF2 too, in cells and meshes of their own, and each method has one cutoff for them and the slab. Atoms count as bonded within 1.22 times the sum of their covalent radii plus 0.1 Å, and hollows of different stacking aren't told apart. Wavenumbers are with the slab held still, so by the reduced mass the stretch of a bond to one of its atoms is too low, by up to about half where that atom is much the lighter.", "search": "The learned potential PET-MAD relaxed 112 starts, which were made by docking it at random sites. It then tried 96 changes to the lowest. Another learned potential relaxed 144 more starts. DFT relaxed 5 of the proposed structures.", "known_errors": ["Against 9 binding energies of H, O and small molecules on Ru, Rh and Ir, derived from measurements, the mean absolute error was 0.33 eV (29% of the mean size) in rev-vdW-DF2, 0.49 (43%) in r²SCAN+rVV10, 0.33 (29%) in optB88-vdW and 0.29 (25%) in RPBE. In rev-vdW-DF2, all of them were too strong. RPBE's error is mostly that of NH₃ and two alkanes, which it binds too weakly or not at all. In rev-vdW-DF2, 7 differences between them of over 0.2 eV (0.61 on average) were 25% off, and 100% had the right sign. So rev-vdW-DF2 missed our pass mark (0.2 eV and 25%, with differences under 50% off and 85% right in sign). Trends between faces are barely tested. No measured case had a halogen, a precursor or a large ligand, or was on Mo or a compound.", "A random 75 early fragments were searched again, about three times as hard and from another seed. In rev-vdW-DF2 that found a state over 0.1 eV lower (3% of a mean formation energy) in 6 of them, by at most 0.8 eV. The larger ones among them had had about 50 to 65 starts on PET-MAD, where later ones have 112."], "first_starts_that_became_something_else_on_PET-MAD": {"cyclo[CCCH2CH2CCHCH2CH]* + H*": 1, "cyclo[CCCH2CH2CHCHCHCH]* + H*": 1, "[C]1[CH][CH2][CH]2[CH][CH2][CH2][C]12*": 1, "cyclo[CCCH2CH2CHCCH2CH]* + H*": 1}, "formation_energy_eV": {"reaction": "8 CH4(g) → cyclo[CCCH2CH2CHCHCH2CH]* + 11.5 H2(g)", "rev-vdW-DF2": 6.27, "r²SCAN+rVV10": 6.93, "optB88-vdW": 6.4, "RPBE": 9.36, "range": "3.09 eV, 43% of their mean size (0.66 eV without RPBE)", "signs": "agree"}, "in_rev-vdW-DF2": {"bonded": "C to 2 Rh (×2); C to 1 Rh (×3)", "bonds_to_the_slab_Å": {"C1–Rh(s)": [2.04, 2.19], "C2–Rh(s)": [2.02, 2.11], "C9–Rh(s)": [2.18], "C11–Rh(s)": [2.19], "C16–Rh(s)": [2.12]}, "own_bonds_Å": {"C1–C2": 1.43, "C2–C3": 1.53, "C3–C6": 1.54, "C6–C9": 1.51, "C9–C11": 1.42, "C11–C13": 1.53, "C1–C16": 1.44, "C13–C16": 1.52}, "bader_charge_e": -0.35, "bader_charges_e": {"C1": -0.2, "C2": -0.19, "C3": 0.04, "C6": 0.05, "C9": -0.09, "C11": -0.09, "C13": 0.05, "C16": -0.08}, "work_function_eV": {"clean": 5.15, "with_it": 4.24}, "d_band_centre_of_the_bonded_atoms_when_clean_eV": -1.73, "largest_move_of_a_slab_atom_Å": 0.19, "wavenumbers_cm-1": "88 128 139 170 241 257 284 339 351 399 418 468 522 594 671 693 766 772 814 814 851 871 915 941 971 1011 1017 1084 1142 1159 1173 1191 1220 1258 1274 1305 1332 1351 1393 1405 1417 1434 2813 2883 2892 2922 2944 2963 2985 3029 3044", "poses_and_their_eV_above_it_on_the_structures_mesh": [["C to 2 Rh (×2); C to 1 Rh (×3)", 0.0], ["C to 2 Rh (×3); C to 1 Rh (×2); H to 1 Rh", 0.19], ["C to 2 Rh (×3); C to 1 Rh (×2); H to 1 Rh", 0.27], ["C to 3 Rh; C to 2 Rh; C to 1 Rh (×3)", 0.69]], "structure_Å": "C1 0.00 0.00 0.61; C2 -0.98 1.05 0.59; C3 -1.15 1.97 1.80; H4 -1.09 3.03 1.47; H5 -0.31 1.81 2.49; C6 -2.51 1.75 2.49; H7 -3.23 2.52 2.14; H8 -2.40 1.91 3.58; C9 -3.11 0.39 2.22; H10 -4.19 0.31 2.39; C11 -2.37 -0.82 2.27; H12 -2.95 -1.74 2.39; C13 -0.92 -0.95 2.77; H14 -0.84 -1.90 3.32; H15 -0.71 -0.15 3.51; C16 0.15 -0.93 1.69; H17 1.15 -1.28 1.97; Rh(s) 0.87 -0.18 -1.22; Rh(s) -0.57 -2.04 0.04; Rh(s) -1.23 1.56 -1.34; Rh(s) -2.62 -0.21 0.18"}, "run_times": ["a search for a fragment's poses with the learned potential PET-MAD (89 atoms): 685 s on 16 vCPUs (AMD EPYC).", "relaxations with a learned potential, and not DFT (89 atoms): 34 s on one shared H100.", "rev-vdW-DF2 relaxation of a slab, 6 runs (72 to 89 atoms): 34 to 173 s each on 16 vCPUs (AMD EPYC, Intel Xeon).", "rev-vdW-DF2 single point on a slab, with a search for lower electronic states, 3 runs (72 to 89 atoms): 25 to 363 s each on 16 vCPUs (AMD EPYC).", "r²SCAN+rVV10 single point on a slab, with a search for lower electronic states, 2 runs (72 to 89 atoms): 122 to 569 s each on 16 vCPUs (AMD EPYC, Intel Xeon).", "optB88-vdW single point on a slab, with a search for lower electronic states, 2 runs (72 to 89 atoms): 38 to 52 s each on 16 vCPUs (AMD EPYC).", "RPBE single point on a slab, with a search for lower electronic states, 2 runs (72 to 89 atoms): 29 to 166 s each on 16 vCPUs (AMD EPYC, Intel Xeon).", "rev-vdW-DF2 force constants of an adsorbate by finite differences in the DFT code, 3 runs (89 atoms): 593 to 1,313 s each on 16 vCPUs (AMD EPYC, Intel Xeon)."]}